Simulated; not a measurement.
{"formula": "MgPdSn4", "space_group": "I4/mcm", "property": "relaxed structure and formation energy", "method": {"name": "r²SCAN", "program": "dft", "known_error": "On alloys and other crystals with few anions or none in our tests, it missed measured formation enthalpies by 0.05 eV per atom and volumes by 1.5% on average. Its competing phases and elements may have used any of our builds. Put on one zero, their energies agreed within 0.13 meV per atom in nine of ten, but about one magnetic run in fifty ended in another state."}, "notes": ["A learned potential took the relaxation's first steps, and DFT finished it. No distortion of lower symmetry was looked for, except any that an order of spins or orbitals brings, so the crystal may be unstable against one.", "The values with spin–orbit coupling rest on a further run, with no atom moved. All the others leave it out.", "The hull is built from a list of measured and predicted phases of these elements, in the same method. Most of those were relaxed by a learned potential and then loosely by DFT, which in a few left the potential's cell as it was.", "In our tests the cohesive energies of 22 transition metals missed by 0.4 eV per atom on average, and a compound carries its elements' errors in proportion.", "The states at the Fermi level are averaged over about 0.1 eV.", "The formation energy is relative to hcp Mg, fcc Pd (ferromagnetic in r²SCAN, unlike the real metal; the moments lower that metal by about 10 meV per Pd atom) and grey Sn.", "Our list of phases has no other structure of this formula, so none was compared.", "r²SCAN puts grey tin, the reference for Sn, about 0.1 eV per atom too far below white tin, the metal (against the real difference in Mehl et al., arXiv:2010.07168). So a metal's formation energy can be about 0.1 eV too high for each Sn atom, as our fit to measured intermetallics also finds, with a wide scatter. That changes its energy above the hull only where elemental Sn is a competing phase."], "values": {"formation_energy_eV_per_atom": -0.134, "energy_above_hull_meV_per_atom": 141, "cohesive_energy_eV_per_atom": 3.28, "band_gap_eV": 0.0, "states_at_fermi_level_per_eV_per_atom": 0.39, "unenhanced_sommerfeld_coefficient_mJ_per_K2_per_mol_of_atoms": 0.93, "density_g_per_cm3": 7.13, "volume_Å3_per_atom": 23.52, "magnetic_order": "none", "formation_energy_with_spin_orbit_eV_per_atom": -0.129, "band_gap_with_spin_orbit_eV": 0.0, "states_at_fermi_level_with_spin_orbit_per_eV_per_atom": 0.39, "dimensions_of_bonding": 3, "is_polar": false, "nearest_neighbours_Å": {"Pd–Sn": 2.88, "Mg–Sn": 3.09}, "neighbours": {"Mg": "8 Sn at 3.09 Å and 2 Pd at 3.09 Å", "Pd": "8 Sn at 2.88 Å and 2 Mg at 3.09 Å", "Sn": "2 Pd at 2.88 Å, 9 Sn at 3.01 to 3.60 Å and 2 Mg at 3.09 Å"}, "lowest_mixture_of_other_formulas": [{"formula": "MgPdSn", "space_group": "F-43m", "share_of_atoms": 0.5, "formation_energy_eV_per_atom": -0.55, "structure_is_from": "OQMD"}, {"formula": "Sn", "share_of_atoms": 0.5}], "energy_above_that_mixture_meV_per_atom": 141}, "structure": {"cell": {"a": 6.76, "c": 12.354}, "sites": [["Mg", "4c", 0, 0, 0], ["Pd", "4a", 0, 0, 0.25], ["Sn", "16l", 0.1576, 0.6576, 0.1413]], "relaxed_in": "r²SCAN", "before_relaxation": {"source": "a calculated one from the Alexandria database", "space_group": "I4/mcm", "cell": {"a": 6.925, "c": 11.943}, "sites": [["Mg", "4c", 0, 0, 0], ["Pd", "4a", 0, 0, 0.25], ["Sn", "16l", 0.1563, 0.6563, 0.1387]]}}, "notes_on_the_results": {"notes": ["No lower state came from starting with parallel or opposed spins."]}, "run_times": {"relaxation_and_ground_state": ["The learned potential PET-MAD, first guess at the structure, which DFT may not use (12 atoms): 10 s on 4 vCPUs (Intel Xeon).", "r²SCAN single point, 7 runs (12 atoms): from 12 s (5×5×5 k-mesh, light settings) to 32 s (5×5×5 k-mesh, spin-polarised, light settings) on 4 vCPUs (Intel Xeon), summing to 2.3 min.", "r²SCAN single point, 4 runs (24 atoms, 64 k-points, spin-polarised, light settings): 8 to 15 s each on 16 vCPUs, summing to 47 s.", "r²SCAN relaxation, 2 runs (12 atoms): 11 s (128 k-points, 6 steps) and 27 s (7×7×7 k-mesh, 8 steps) on 16 vCPUs (Intel Xeon).", "r²SCAN single point with band energies (12 atoms, 200 k-points, bands at 90 k-points): 13 s on 16 vCPUs (Intel Xeon).", "r²SCAN single point with density of states (12 atoms, 75 k-points, 600-point k-mesh for the density of states): 29 s on 4 vCPUs (Intel Xeon).", "r²SCAN+SOC single point with density of states (12 atoms, 75 k-points, 600-point k-mesh for the density of states): 19 s on 16 vCPUs (Intel Xeon).", "Together these used 43 vCPU-minutes."]}}